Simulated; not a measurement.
{"material": "amorphous SiO₂/largely crystalline HfO₂ with an oxide layer of 50% B and 50% Sc, at 10.9×10¹⁴ cations/cm²", "family": "thinner and thicker dipole layers between amorphous silica and largely crystalline hafnia", "design": {"dopant": "Sc", "codopant": "B", "share": 50, "cations": 12}, "added_cations_1e14_per_cm2": {"B": 5.44, "Sc": 5.44}, "method": "Learned potentials made this structure. NEP89 quenched the two films, and PET-MAD relaxed them, and then, with every mass set to 25 u, melted the middle of the stack at 5000 K, held it at 3200 K for 4.5 ps, cooled it to 1400 K in 9 ps and then to 100 K, and relaxed it. r²SCAN at 500 eV (PAW, Γ point, dipole correction) then relaxed it for up to 12 steps, towards 0.12 eV/Å. Atoms tagged 0 stayed where the potentials put them, and those tagged 2 moved as one body. The undoped stacks' and crystalline oxides' values were calculated beforehand in the DFT code, with the same PAW files. A threshold shift is the vacuum step of a blank, which is the same stack with a layer of HfO₂, less this stack's. The blank's layer has as many cations as this one. What HSE06 adds to the blank is taken from a blank with eight. No cell was tested for whether bonds still join the silica to the hafnia.", "check_against_measurements": "At this dose the method failed its check. With La, Al and Y, mean shifts from the blank were 0.37 V off, where predicting no shift gives 0.29, though the three came out in the measured order. From the stack with no layer, which wasn't the check's zero, they were 0.20 V off. The measured values were interpolated or scaled from other doses, and the other elements and quantities are unchecked at this one. No measured shift was compared for B. Measured with Sc alone, in other stacks: −0.05 V for a whole film of its oxide, with fixed charge taken out (Adachi et al., ECS Transactions 11(4), 157, 2007).", "limits": "There is no silicon channel, gate metal or fixed charge, and the layer was put at the interface by hand. The potentials have no explicit long-range electrostatics. PET-MAD's energies favour large dipoles more than r²SCAN's do, so it probably exaggerates differences between layers. The slab's free faces can set its gap. The melt's height is fixed by an assumed volume for each oxide, which the added thickness mostly repeats.", "note": "This is one small glass. Its step scatters from glass to glass by 0.6 to 1.2 V, depending on the layer, so only the mean of many is a prediction. A state's shares are as the DFT code divides it among the atoms, and another division would give other shares.", "zero_of_the_shifts": "The blank only adds HfO₂ to HfO₂, which should shift nothing, yet its vacuum step lies 0.41 ± 0.05 V from that of the stack with no layer, for an unknown cause. So the zero of these shifts is unsure by about that much, and those from the blank were mostly more negative than the measured ones. This layer's mean shift is negative from the blank and positive from the stack with no layer, so the calculation doesn't show which way it moves a threshold.", "threshold_shift_of_all_cells_V": {"mean": -0.246, "standard_error": 0.081, "cells": 127, "mean_from_the_stack_with_no_layer": 0.161}, "r2SCAN": {"vacuum_step_hafnia_less_silica_eV": -1.527, "slab_gap_eV": 4.278, "highest_filled_state_shares": {"Si": 0.02, "O": 0.94, "Hf": 0.0, "Sc": 0.04, "B": 0.0}, "lowest_empty_state_shares": {"Si": 0.0, "O": 0.38, "Hf": 0.6, "Sc": 0.02, "B": 0.0}, "threshold_shift_V": -0.619, "largest_force_left_eV_per_angstrom": 0.07, "dopants": {"B": {"effective_coordination_number": 2.94, "oxygen_bond_angstrom": 1.369, "share_of_its_oxygens_on_Si": 0.11, "share_of_its_oxygens_on_Hf": 0.61}, "Sc": {"effective_coordination_number": 4.92, "oxygen_bond_angstrom": 2.084, "share_of_its_oxygens_on_Si": 0.21, "share_of_its_oxygens_on_Hf": 0.66}}, "Si_O_Si_bridges": 44, "oxygens_on_one_Si": 8, "O_O_bonds": 0}, "structure_from_the_learned_potentials": {"cell_angstrom": [10.5, 10.5, 30.0], "elements": "Si O O Si O O Si O O O O O O O O O O O Si Si O Si O O O O Si Si O O Si O O Si Si O Si O Si Si O O O O Si Si O O O O O O O Si Si O O O Si Si Si O O Si O O O Si O O O Si O Hf Hf O Hf O O O Hf O O Hf O O O O O O Hf Hf Hf O O O O Hf O Hf Hf O O Hf Hf O O Hf O Hf Hf O Hf O Hf O Hf O O O O O Hf O O Hf O O O Hf O O O O O O O O O O O Hf O Hf O O O Sc B O O O Sc O B Sc O B O B B O O O O O O O O B Sc Sc Sc O", "tags": "110110010111001001101111011001000100010100000111100100100011011010001010111222122112212221121211222211121221122221121111221122121121211221221112111111111111111111111111111111", "positions_angstrom": [[5.222, 9.318, 11.1], [3.576, 6.654, 9.984], [6.627, 9.704, 5.57], [9.618, 2.182, 12.16], [9.789, 5.909, 11.659], [6.718, 4.893, 7.763], [4.509, 2.993, 8.476], [5.883, 2.933, 9.333], [7.6, 8.615, 7.861], [9.593, 3.131, 13.497], [4.425, 5.571, 12.359], [6.54, 8.905, 10.29], [5.556, 5.339, 5.426], [1.045, 4.351, 6.087], [4.131, 9.854, 10.051], [8.348, 3.036, 8.427], [1.243, 9.675, 5.7], [7.553, 4.624, 10.399], [0.853, 6.242, 11.171], [0.204, 8.68, 6.477], [4.477, 8.131, 11.93], [7.118, 0.601, 12.856], [0.951, 9.195, 13.186], [9.158, 9.348, 9.982], [4.457, 6.346, 7.546], [8.081, 1.598, 12.0], [3.635, 6.762, 11.607], [7.862, 9.688, 6.646], [9.864, 2.401, 6.39], [1.389, 4.822, 10.537], [4.021, 10.445, 8.586], [7.293, 3.114, 5.978], [2.915, 6.08, 5.453], [0.314, 3.895, 9.712], [3.371, 5.82, 8.608], [4.822, 3.277, 6.897], [7.117, 3.914, 9.007], [1.169, 9.948, 10.595], [1.555, 5.878, 6.342], [5.244, 5.078, 13.663], [3.652, 4.265, 9.026], [3.831, 10.454, 5.466], [1.917, 5.953, 7.924], [3.85, 1.557, 8.676], [6.113, 4.17, 6.425], [1.36, 10.408, 12.197], [8.131, 6.996, 9.814], [8.972, 7.895, 14.312], [5.733, 0.015, 12.089], [1.891, 1.73, 6.319], [5.171, 9.845, 7.604], [2.839, 0.438, 12.597], [8.015, 0.734, 7.135], [0.844, 2.901, 6.823], [8.802, 5.67, 10.349], [9.223, 9.119, 5.968], [2.683, 10.059, 7.75], [0.941, 3.118, 8.437], [0.234, 8.961, 9.712], [7.858, 8.522, 9.461], [2.395, 0.167, 6.264], [2.08, 6.704, 12.147], [8.159, 9.859, 13.154], [8.362, 2.306, 6.956], [0.62, 7.445, 10.124], [4.749, 7.971, 5.547], [0.517, 7.113, 6.085], [4.431, 6.442, 5.932], [9.776, 5.047, 9.199], [0.293, 8.938, 8.084], [10.065, 2.942, 10.79], [5.069, 9.499, 6.005], [8.668, 5.211, 15.894], [6.356, 4.237, 19.446], [1.759, 4.262, 17.716], [3.696, 9.099, 22.754], [4.814, 7.35, 23.043], [6.179, 0.348, 24.516], [3.078, 9.033, 19.257], [3.695, 5.604, 22.755], [4.812, 0.349, 23.041], [6.522, 4.75, 17.528], [8.91, 7.973, 18.398], [7.477, 9.093, 24.144], [3.696, 2.102, 22.753], [9.982, 7.518, 20.921], [8.947, 5.596, 22.755], [6.223, 2.094, 22.557], [8.622, 0.343, 24.566], [8.574, 1.955, 16.443], [6.142, 9.048, 16.427], [2.229, 9.098, 24.148], [0.113, 5.618, 20.288], [3.372, 3.851, 24.567], [1.804, 7.074, 20.162], [4.56, 3.891, 20.893], [8.621, 3.842, 24.565], [4.811, 3.852, 23.041], [8.626, 7.345, 24.572], [7.474, 2.093, 24.142], [3.922, 2.054, 20.187], [10.365, 5.348, 18.314], [3.618, 1.928, 15.365], [2.226, 2.1, 24.143], [9.472, 3.443, 15.408], [0.93, 3.85, 24.517], [8.948, 9.093, 22.754], [1.368, 9.212, 20.462], [0.721, 3.648, 16.184], [10.066, 7.345, 23.046], [10.062, 3.845, 23.042], [0.977, 9.088, 22.564], [7.477, 5.594, 24.144], [0.475, 9.106, 18.662], [5.057, 9.115, 19.952], [3.378, 7.352, 24.574], [9.322, 1.92, 20.288], [4.727, 5.621, 19.035], [6.794, 8.277, 19.945], [4.768, 0.384, 20.882], [6.225, 9.091, 22.56], [6.184, 7.345, 24.517], [3.408, 5.793, 20.524], [7.937, 5.494, 19.64], [6.18, 3.848, 24.515], [2.226, 5.6, 24.147], [1.888, 4.582, 19.832], [0.973, 2.093, 22.559], [10.168, 0.073, 20.952], [4.752, 5.827, 16.954], [6.224, 5.595, 22.559], [4.489, 9.686, 15.246], [0.974, 5.594, 22.561], [2.649, 6.036, 17.451], [5.369, 2.376, 18.911], [3.372, 0.351, 24.566], [8.946, 2.092, 22.751], [7.848, 2.826, 19.275], [0.935, 7.344, 24.522], [0.931, 0.35, 24.516], [8.04, 0.352, 19.639], [8.334, 6.034, 17.805], [4.454, 7.42, 20.988], [10.062, 0.344, 23.042], [7.687, 10.343, 16.636], [2.101, 0.81, 20.122], [6.802, 7.162, 16.817], [7.41, 6.454, 14.77], [10.122, 8.31, 17.9], [4.59, 3.674, 14.176], [6.753, 8.473, 14.487], [5.148, 6.089, 14.972], [8.5, 8.958, 20.334], [9.941, 3.809, 20.945], [8.765, 0.602, 16.158], [2.158, 7.958, 17.74], [2.559, 2.441, 18.579], [7.991, 8.788, 13.957], [3.751, 4.074, 16.439], [3.973, 3.204, 15.35], [3.594, 8.88, 15.863], [6.839, 5.139, 13.443], [9.846, 0.073, 15.594], [0.268, 1.937, 18.915], [5.608, 10.024, 18.147], [4.228, 7.985, 16.804], [0.155, 7.773, 16.786], [2.259, 8.903, 15.884], [6.354, 1.198, 14.122], [1.56, 1.67, 19.181], [6.965, 1.178, 18.238], [4.314, 0.815, 13.883], [0.246, 8.927, 14.927], [0.228, 1.063, 12.426]]}, "structure_after_r2SCAN": {"cell_angstrom": [10.5, 10.5, 30.0], "elements": "Si O O Si O O Si O O O O O O O O O O O Si Si O Si O O O O Si Si O O Si O O Si Si O Si O Si Si O O O O Si Si O O O O O O O Si Si O O O Si Si Si O O Si O O O Si O O O Si O Hf Hf O Hf O O O Hf O O Hf O O O O O O Hf Hf Hf O O O O Hf O Hf Hf O O Hf Hf O O Hf O Hf Hf O Hf O Hf O Hf O O O O O Hf O O Hf O O O Hf O O O O O O O O O O O Hf O Hf O O O Sc B O O O Sc O B Sc O B O B B O O O O O O O O B Sc Sc Sc O", "tags": "110110010111001001101111011001000100010100000111100100100011011010001010111222122112212221121211222211121221122221121111221122121121211221221112111111111111111111111111111111", "positions_angstrom": [[5.175, 9.287, 11.078], [3.529, 6.707, 9.944], [6.627, 9.704, 5.57], [9.506, 2.199, 12.02], [9.777, 5.926, 11.632], [6.718, 4.893, 7.763], [4.509, 2.993, 8.476], [5.88, 2.94, 9.338], [7.6, 8.615, 7.861], [9.406, 3.149, 13.34], [4.377, 5.458, 12.145], [6.512, 8.897, 10.294], [5.556, 5.339, 5.426], [1.045, 4.351, 6.087], [4.079, 9.801, 10.03], [8.348, 3.036, 8.427], [1.243, 9.675, 5.7], [7.569, 4.622, 10.392], [0.838, 6.277, 11.16], [0.204, 8.68, 6.477], [4.465, 8.091, 11.924], [7.028, 0.664, 12.724], [0.877, 9.213, 12.95], [9.123, 9.361, 9.976], [4.457, 6.346, 7.546], [7.984, 1.603, 11.799], [3.603, 6.746, 11.558], [7.862, 9.688, 6.646], [9.864, 2.401, 6.39], [1.367, 4.861, 10.508], [4.021, 10.445, 8.586], [7.293, 3.114, 5.978], [2.915, 6.08, 5.453], [0.302, 3.941, 9.666], [3.371, 5.82, 8.608], [4.822, 3.277, 6.897], [7.117, 3.914, 9.007], [1.127, 10.086, 10.453], [1.555, 5.878, 6.342], [5.133, 4.923, 13.465], [3.652, 4.265, 9.026], [3.831, 10.454, 5.466], [1.917, 5.953, 7.924], [3.85, 1.557, 8.676], [6.113, 4.17, 6.425], [1.282, 10.493, 12.056], [8.095, 7.002, 9.821], [8.81, 7.887, 14.088], [5.638, 0.047, 12.008], [1.891, 1.73, 6.319], [5.171, 9.845, 7.604], [2.735, 0.568, 12.462], [8.015, 0.734, 7.135], [0.844, 2.901, 6.823], [8.798, 5.682, 10.319], [9.223, 9.119, 5.968], [2.683, 10.059, 7.75], [0.941, 3.118, 8.437], [0.2, 9.006, 9.69], [7.831, 8.526, 9.459], [2.395, 0.167, 6.264], [2.071, 6.691, 12.152], [8.049, 9.92, 13.059], [8.362, 2.306, 6.956], [0.621, 7.52, 10.167], [4.749, 7.971, 5.547], [0.517, 7.113, 6.085], [4.431, 6.442, 5.932], [9.773, 5.103, 9.147], [0.293, 8.938, 8.084], [10.017, 2.984, 10.703], [5.069, 9.499, 6.005], [8.438, 5.224, 15.681], [6.094, 4.238, 19.154], [1.526, 4.313, 17.43], [3.411, 9.093, 22.433], [4.528, 7.345, 22.722], [5.893, 0.342, 24.194], [2.857, 9.007, 18.941], [3.41, 5.598, 22.433], [4.526, 0.344, 22.719], [6.263, 4.752, 17.247], [8.682, 7.996, 18.036], [7.192, 9.087, 23.822], [3.411, 2.096, 22.431], [9.695, 7.514, 20.6], [8.661, 5.591, 22.434], [5.938, 2.088, 22.236], [8.336, 0.338, 24.244], [8.329, 1.943, 16.273], [5.927, 9.057, 16.127], [1.943, 9.092, 23.826], [-0.142, 5.623, 20.0], [3.087, 3.846, 24.246], [1.55, 7.091, 19.953], [4.29, 3.883, 20.571], [8.336, 3.836, 24.243], [4.526, 3.847, 22.719], [8.341, 7.34, 24.25], [7.188, 2.087, 23.82], [3.673, 2.048, 19.852], [10.108, 5.404, 18.028], [3.422, 1.898, 15.289], [1.94, 2.094, 23.821], [9.206, 3.441, 15.227], [0.644, 3.844, 24.195], [8.663, 9.087, 22.433], [1.125, 9.205, 20.162], [0.465, 3.649, 15.942], [9.78, 7.339, 22.725], [9.776, 3.839, 22.72], [0.692, 9.083, 22.242], [7.191, 5.588, 23.822], [0.246, 9.093, 18.371], [4.826, 9.114, 19.646], [3.092, 7.346, 24.252], [9.071, 1.923, 19.974], [4.476, 5.642, 18.736], [6.565, 8.267, 19.614], [4.505, 0.378, 20.563], [5.939, 9.086, 22.238], [5.899, 7.34, 24.196], [3.153, 5.808, 20.22], [7.668, 5.486, 19.375], [5.894, 3.842, 24.194], [1.94, 5.595, 23.825], [1.63, 4.607, 19.518], [0.688, 2.088, 22.238], [9.911, 0.066, 20.631], [4.516, 5.877, 16.677], [5.939, 5.59, 22.237], [4.324, 9.772, 14.932], [0.689, 5.588, 22.24], [2.406, 6.104, 17.165], [5.117, 2.371, 18.594], [3.087, 0.346, 24.244], [8.66, 2.087, 22.43], [7.589, 2.833, 18.979], [0.649, 7.339, 24.201], [0.645, 0.344, 24.195], [7.789, 0.362, 19.324], [8.061, 6.053, 17.558], [4.215, 7.421, 20.674], [9.777, 0.338, 22.72], [7.484, 10.311, 16.343], [1.849, 0.79, 19.771], [6.537, 7.164, 16.543], [7.228, 6.422, 14.509], [9.908, 8.323, 17.571], [4.394, 3.549, 13.976], [6.571, 8.44, 14.202], [5.002, 5.996, 14.705], [8.269, 8.967, 19.987], [9.682, 3.806, 20.631], [8.56, 0.6, 15.943], [1.944, 8.037, 17.38], [2.299, 2.467, 18.272], [7.832, 8.784, 13.757], [3.489, 4.128, 16.18], [3.744, 3.177, 15.191], [3.395, 8.986, 15.523], [6.733, 4.946, 13.301], [9.674, 0.121, 15.4], [0.009, 1.937, 18.603], [5.376, 10.02, 17.84], [3.994, 8.015, 16.414], [-0.017, 7.818, 16.462], [2.063, 9.056, 15.568], [6.289, 1.329, 13.971], [1.306, 1.675, 18.854], [6.729, 1.199, 17.919], [4.218, 1.01, 13.695], [0.064, 9.0, 14.66], [0.112, 1.094, 12.341]]}, "run_times": ["melt and quench of 2 cells with the learned potential PET-MAD, 64 runs (174 atoms): 3,039 to 5,379 s each on 4 vCPUs (AMD EPYC).", "r²SCAN relaxation, 127 runs (174 atoms): 98 to 826 s each on 16 vCPUs (AMD EPYC, Intel Xeon).", "HSE06 single point, 4 runs (174 atoms): 584 to 919 s each on 16 vCPUs (AMD EPYC, Intel Xeon)."]}